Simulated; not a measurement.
{"formula": "Ga2Sn2S5", "space_group": "Pna2_1", "property": "relaxed structure and ground state", "method": {"name": "revPBE", "program": "dft", "in_general": "The crystal is relaxed with density functional theory in a plane-wave PAW code, using revPBE, a GGA functional, with spin. DFT starts from a learned potential's guess (PET-MAD or PET-OMat) where that lies near the starting structure, and from the starting structure too where the guess goes far. A few collinear magnetic orders are tried wherever a moment survives, and the relaxation keeps the starting symmetry unless such an order lowers it. All this is at 0 K, for perfectly ordered crystals, without zero-point energy, spin–orbit coupling, a Hubbard U or long-range dispersion forces."}, "values": {"volume_Å3_per_atom": 26.49, "density_g_per_cm3": 3.74, "formation_energy_eV_per_atom": -0.556, "band_gap_eV": 1.89, "least_direct_gap_eV": 2.03, "magnetic_order": "none"}, "structure": {"cell": {"a": 12.968, "b": 6.553, "c": 11.22}, "sites": [["Ga", "4a", 0.1827, 0.159, 0], ["Ga", "4a", 0.2307, 0.6552, 0.163], ["Sn", "4a", 0.016, 0.4543, 0.5239], ["Sn", "4a", 0.0322, 0.0386, 0.294], ["S", "4a", 0.0103, 0.145, 0.0586], ["S", "4a", 0.0623, 0.6498, 0.2374], ["S", "4a", 0.1738, 0.9965, 0.813], ["S", "4a", 0.2117, 0.4892, 0.6352], ["S", "4a", 0.2254, 0.4959, 0.9808]], "relaxed_in": "revPBE", "starting_structure": "a measured one from the Crystallography Open Database", "before_relaxation": {"space_group": "Pna2_1", "cell": {"a": 12.41, "b": 6.22, "c": 10.88}, "sites": [["Ga", "4a", 0.1804, 0.145, 0], ["Ga", "4a", 0.2321, 0.6374, 0.1695], ["Sn", "4a", 0.0212, 0.4455, 0.527], ["Sn", "4a", 0.0452, 0.0508, 0.3004], ["S", "4a", 0.0031, 0.138, 0.0578], ["S", "4a", 0.0595, 0.6377, 0.246], ["S", "4a", 0.1711, 0.964, 0.8156], ["S", "4a", 0.2142, 0.4879, 0.6471], ["S", "4a", 0.2271, 0.4934, 0.9778]]}}, "measured": ["Measured at an unlisted temperature: a = 12.410 Å, b = 6.220 Å and c = 10.880 Å (Acta Crystallographica C 39, 814, 1983; COD 2020143). The relaxed volume is 13.5% larger. In the measured cell, the relaxed fractional coordinates put every atom within 0.21 Å of its measured place."], "notes_on_the_results": {"notes": ["Relaxed Ga₂Sn₂S₅: space group Pna2_1, 36 atoms in the primitive cell, 26.49 Å³ per atom, 3.74 g/cm³", "Neighbours: Ga1 and Ga2 have 4 S at 2.29 to 2.36 Å [GaS₄ tetrahedron, angles 101 to 117°]. Sn1 and Sn2 have 4 S (3 at 2.65 to 2.84 and 1 at 3.18 to 3.25 Å) [SnS₄, all to one side, with angles of 74 to 163°; more S from 3.51 Å]. S1 has 1 Ga at 2.33 Å and 3 Sn (1 at 2.68, 1 at 2.75 and 1 at 3.25 Å). S2 has 1 Ga at 2.34 Å and 2 Sn at 2.65 and 2.69 Å. S3 and S4 have 2 Ga at 2.33 to 2.36 Å (110 to 114° apart) and 1 Sn at 2.69 to 2.84 Å. S5 has 2 Ga at 2.29 and 2.30 Å (111° apart) and 1 Sn at 3.18 Å. The shortest Ga–Sn distance is 3.62 Å, Sn–Sn 3.76 Å and Ga–Ga 3.78 Å.", "Formation energy: −0.556 eV per atom, from α-Ga (space group Cmce), grey Sn (space group Fd-3m) and orthorhombic S₈ (space group Fddd).", "Magnetism: no moments survive from a start with parallel spins.", "Band gap (revPBE): 1.89 eV, indirect, from Γ to a point near k = (0.33, 0.34, 0). The least direct gap is 2.03 eV, at a point near k = (0, 0.28, 0). Here k is in the reciprocal axes of the conventional cell."]}, "run_times": {"this_calculation": ["The learned potential PET-MAD, first guess at the structure, which DFT may not use (36 atoms): 17 s on 4 vCPUs (AMD EPYC).", "revPBE single point (36 atoms, 12 k-points, spin-polarised): 77 s on 4 vCPUs (Intel Xeon).", "revPBE single point (36 atoms, 54 k-points): 27 s on 16 vCPUs (Intel Xeon).", "revPBE relaxation (36 atoms, 12 k-points, 8 steps): 22 s on 16 vCPUs (Intel Xeon).", "revPBE single point with band energies, 5 runs (36 atoms, 12 k-points): from 13 s (bands at 10 k-points) to 78 s (bands at 40 k-points) on 16 vCPUs (AMD EPYC), summing to 2.8 min.", "revPBE single point with band energies (36 atoms, 12 k-points, bands at 7 k-points): 42 s on 4 vCPUs (Intel Xeon).", "Together these used 66 vCPU-minutes."]}}